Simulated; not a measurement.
{"formula": "Hf3Nb3Al2", "space_group": "Pmmm", "property": "electric field gradients and quadrupole couplings", "method": {"name": "r²SCAN", "program": "dft", "known_error": "In our tests on 74 crystals, 83 quadrupole couplings of various elements lay typically 10% from the measured ones, and within 25% four times in five, though small ones can be far off."}, "notes": ["The gradients are for atoms at rest. Vzz is the tensor's principal value of largest size. A coupling is the size of eQVzz/h, for the isotope's tabulated quadrupole moment Q (Stone, IAEA, INDC(NDS)-0833, 2021). A site's number counts its element's sites in the structure's order.", "Spin–orbit coupling is left out, which can move the gradients at and beside Hf. In our tests it moved some heavy elements' by next to nothing, and Bi's in Bi₂Se₃ by over half."], "caution": "Some of these results are doubtful; see the notes after them.", "structure": {"cell": {"a": 4.344, "b": 4.614, "c": 7.498}, "sites": [["Hf", "1a", 0, 0, 0], ["Hf", "1c", 0, 0, 0.5], ["Hf", "1f", 0.5, 0.5, 0], ["Nb", "1h", 0.5, 0.5, 0.5], ["Nb", "2r", 0, 0.5, 0.257], ["Al", "2s", 0.5, 0, 0.254]], "relaxed_in": "r²SCAN", "starting_structure": "a calculated one from the Alexandria database"}, "values": {"sites": {"Hf1": {"Vzz_1e21_V_per_m2": -18.4, "asymmetry": 0.82, "isotope": "177Hf", "quadrupole_coupling_size_MHz": 1496, "highest_NQR_line_MHz": 298}, "Hf2": {"Vzz_1e21_V_per_m2": -16.8, "asymmetry": 0.68, "isotope": "177Hf", "quadrupole_coupling_size_MHz": 1371, "highest_NQR_line_MHz": 279}, "Hf3": {"Vzz_1e21_V_per_m2": 3.53, "asymmetry": 0.92, "isotope": "177Hf", "quadrupole_coupling_size_MHz": 287, "highest_NQR_line_MHz": 55.9}, "Nb1": {"Vzz_1e21_V_per_m2": -0.73, "asymmetry": 0.95, "isotope": "93Nb", "quadrupole_coupling_size_MHz": 5.64, "highest_NQR_line_MHz": 0.868}, "Nb2": {"Vzz_1e21_V_per_m2": 4.11, "asymmetry": 0.92, "isotope": "93Nb", "quadrupole_coupling_size_MHz": 31.8, "highest_NQR_line_MHz": 4.91}, "Al": {"Vzz_1e21_V_per_m2": -0.5, "asymmetry": 0.12, "Vzz_axis": "along b", "isotope": "27Al", "quadrupole_coupling_size_MHz": 1.76, "highest_NQR_line_MHz": 0.526}}}, "ground_state": {"method": "r²SCAN", "program": "dft", "energy_above_hull_meV_per_atom": 52, "magnetic_order": "none"}, "notes_on_the_results": {"notes": ["By Löwdin's projections, Al's p orbital along the axis of Vzz holds 0.90 electrons, and the two across it 0.82 each on average. These counts move charge from anions to cations, so they compare only between sites with like neighbours, and to about 0.03 electron. In our tests an imbalance of under 0.2 electron followed the gradient poorly.", "At Hf1, Hf2, Hf3, Nb1 and Nb2, a coarser mesh of k-points may change the gradient by up to a quarter, or by 0.04 × 10²¹ V/m² where it is small.", "Where the asymmetry is near 1, Vzz's sign and axis say little."]}, "run_times": {"this_property": ["r²SCAN single point with electric field gradients, 2 runs (8 atoms): 12 s (1,200 k-points) and 28 s (2,700 k-points) on 16 vCPUs.", "r²SCAN single point (8 atoms, 630 k-points): 39 s on 4 vCPUs (AMD EPYC).", "Together these used 13 vCPU-minutes."]}}